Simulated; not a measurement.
{"formula": "Sc3Au3Sb4", "space_group": "I-43d", "property": "Bader charges", "method": {"name": "r²SCAN, with Bader's analysis of the density", "program": "our DFT code", "known_error": "In our tests on over 100 crystals, our DFT code's and VASP's mean charges of an element differed by 0.01 e in the median, and by about 0.3 e at most, in perchlorates, where our DFT code's match a calculation with all the electrons."}, "notes": ["A Bader charge is not an oxidation state: in a salt it's usually smaller, and in an alloy it also counts how the atoms share the space.", "Our own script averages the atoms' charges, and gives any maximum of the density on a bond between two like atoms of a non-metal or metalloid to those atoms.", "The values leave out spin–orbit coupling."], "caution": "The crystal's structure or ground state is in some doubt; see the notes after the results.", "structure": {"cell": {"a": 9.635}, "sites": [["Sc", "12a", 0.375, 0, 0.25], ["Au", "12b", 0.875, 0, 0.25], ["Sb", "16c", 0.0914, 0.0914, 0.0914]], "relaxed_in": "r²SCAN", "starting_structure": "a calculated one from the Alexandria database"}, "values": {"mean_charges_e": {"Sc": 1.64, "Au": -1.27, "Sb": -0.28}, "mean_basin_volumes_Å3": {"Sc": 12.3, "Au": 25.5, "Sb": 27.5}}, "ground_state": {"method": "r²SCAN", "program": "our DFT code", "energy_above_hull_meV_per_atom": 47, "magnetic_order": "none"}, "notes_on_the_results": {"notes": ["The remaining notes are on the crystal's structure and ground state.", "Without spin–orbit coupling, a narrow gap in r²SCAN of a compound of Sb, Te, Hg or Tl can be too wide as well as too narrow."]}, "run_times": {"this_property": ["Our DFT code, r²SCAN single point with Bader charges (20 atoms, 5×5×5 k-mesh): 62 s on 4 vCPUs (Intel Xeon)."]}}